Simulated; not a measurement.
{"formula": "Ba7Au4P", "space_group": "Cm", "property": "electric field gradients and quadrupole couplings", "method": {"name": "r²SCAN", "program": "dft", "known_error": "These runs use's own PAW data, which differ from the ground state's."}, "notes": ["The gradients are for atoms at rest. Vzz is the tensor's principal value of largest size. A coupling is the size of eQVzz/h, for the isotope's tabulated quadrupole moment Q (Stone, IAEA, INDC(NDS)-0833, 2021). A site's number counts its element's sites in the structure's order.", "Spin–orbit coupling is left out, which can move the gradients at and beside Au. In our tests it moved some heavy elements' by next to nothing, and Bi's in Bi₂Se₃ by over half."], "structure": {"cell": {"a": 15.53, "b": 4.587, "c": 14.08, "beta": 105.65}, "sites": [["Ba", "2a", 0, 0, 0], ["Ba", "2a", 0.0742, 0, 0.5616], ["Ba", "2a", 0.2951, 0, 0.4132], ["Ba", "2a", 0.3814, 0, 0.724], ["Ba", "2a", 0.5507, 0, 0.2813], ["Ba", "2a", 0.6907, 0, 0.8182], ["Ba", "2a", 0.7682, 0, 0.1313], ["Au", "2a", 0.037, 0, 0.7793], ["Au", "2a", 0.3361, 0, 0.9543], ["Au", "2a", 0.7317, 0, 0.5803], ["Au", "2a", 0.9209, 0, 0.348], ["P", "2a", 0.1535, 0, 0.1999]], "relaxed_in": "r²SCAN", "starting_structure": "a calculated one from the Alexandria database"}, "values": {"sites": {"Ba1": {"Vzz_1e21_V_per_m2": -14.2, "asymmetry": 0.26, "isotope": "137Ba", "quadrupole_coupling_size_MHz": 80.8, "highest_NQR_line_MHz": 40.9}, "Ba2": {"Vzz_1e21_V_per_m2": -2.86, "asymmetry": 0.45, "isotope": "137Ba", "quadrupole_coupling_size_MHz": 16.3, "highest_NQR_line_MHz": 8.42}, "Ba3": {"Vzz_1e21_V_per_m2": -5.23, "asymmetry": 0.51, "isotope": "137Ba", "quadrupole_coupling_size_MHz": 29.9, "highest_NQR_line_MHz": 15.6}, "Ba4": {"Vzz_1e21_V_per_m2": 5.43, "asymmetry": 0.31, "isotope": "137Ba", "quadrupole_coupling_size_MHz": 31.0, "highest_NQR_line_MHz": 15.8}, "Ba5": {"Vzz_1e21_V_per_m2": 17.1, "asymmetry": 0.2, "isotope": "137Ba", "quadrupole_coupling_size_MHz": 97.8, "highest_NQR_line_MHz": 49.2}, "Ba6": {"Vzz_1e21_V_per_m2": 4.72, "asymmetry": 0.06, "isotope": "137Ba", "quadrupole_coupling_size_MHz": 27.0, "highest_NQR_line_MHz": 13.5}, "Ba7": {"Vzz_1e21_V_per_m2": 10.6, "asymmetry": 0.11, "isotope": "137Ba", "quadrupole_coupling_size_MHz": 60.5, "highest_NQR_line_MHz": 30.3}, "Au1": {"Vzz_1e21_V_per_m2": -6.62, "asymmetry": 0.52, "Vzz_axis": "along c (towards a neighbouring Ba)", "isotope": "197Au", "quadrupole_coupling_size_MHz": 87.6, "highest_NQR_line_MHz": 45.7}, "Au2": {"Vzz_1e21_V_per_m2": -9.0, "asymmetry": 0.55, "Vzz_axis": "at 80° to its shortest bond (to Ba)", "isotope": "197Au", "quadrupole_coupling_size_MHz": 119, "highest_NQR_line_MHz": 62.5}, "Au3": {"Vzz_1e21_V_per_m2": -17.3, "asymmetry": 0.42, "Vzz_axis": "at 89° to its shortest bond (to Ba)", "isotope": "197Au", "quadrupole_coupling_size_MHz": 229, "highest_NQR_line_MHz": 118}, "Au4": {"Vzz_1e21_V_per_m2": 10.7, "asymmetry": 0.0, "Vzz_axis": "at 66° to its shortest bond (to Ba)", "isotope": "197Au", "quadrupole_coupling_size_MHz": 141, "highest_NQR_line_MHz": 70.5}, "P": {"Vzz_1e21_V_per_m2": -0.74, "asymmetry": 0.57}}}, "ground_state": {"method": "r²SCAN", "program": "dft", "energy_above_hull_meV_per_atom": 44, "magnetic_order": "none"}, "notes_on_the_results": {"notes": ["By Löwdin's projections in the DFT code, Au2's d orbitals hold 9.74 electrons, and dxy + dx²−y² − (dxz + dyz)/2 − dz² is −0.01, with z along the axis of Vzz; Au3's d orbitals hold 9.72 electrons, and dxy + dx²−y² − (dxz + dyz)/2 − dz² is 0.00, with z along the axis of Vzz; Au4's d orbitals hold 9.72 electrons, and dxy + dx²−y² − (dxz + dyz)/2 − dz² is 0.00, with z along the axis of Vzz. These counts move charge from anions to cations, so they compare only between sites with like neighbours, and to about 0.03 electron. A positive imbalance makes Vzz more positive, but uneven p orbitals, which aren't counted, often outweigh it.", "The gradient at Au1, Au2, Au3 and Au4 is less sure than the known error says. Those of linear gold(I) were 11 to 38% too small, and those of square-planar gold(III) up to 1.9 mm/s off, most of all where the measured one is near zero.", "At Ba1, Ba2, Ba3, Ba4, Ba5, Ba6, Ba7 and P, a coarser mesh of k-points may change the gradient by up to a quarter, or by 0.04 × 10²¹ V/m² where it is small."]}, "run_times": {"this_property": ["r²SCAN single point with electric field gradients (12 atoms, 432 k-points): 78 s on 16 vCPUs (Intel Xeon).", "r²SCAN single point with electric field gradients on a coarser k-mesh as a check (12 atoms, 225 k-points): 2.3 min on 4 vCPUs (Intel Xeon).", "r²SCAN single point (12 atoms, 225 k-points): 45 s on 16 vCPUs (AMD EPYC).", "Together these used 42 vCPU-minutes."]}}